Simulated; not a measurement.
{"formula": "TlNiP3O9", "space_group": "R3", "property": "electric field gradients and quadrupole couplings", "method": {"name": "r²SCAN+U (U = 2.4 eV on Ni)", "program": "our DFT code", "known_error": "In our tests on 74 crystals, none a known magnet or with a U, 83 quadrupole couplings lay typically 10% from the measured ones, but small ones can be far off, and in four salts with nearly degenerate d orbitals Fe's Mössbauer splittings were mostly 1.6 to 3 times too large."}, "notes": ["The gradients are for atoms at rest. Vzz is the tensor's principal value of largest size. A coupling is the size of eQVzz/h, for the isotope's tabulated quadrupole moment Q (Stone, IAEA, INDC(NDS)-0833, 2021). A site's number counts its element's sites in the structure's order.", "Spin–orbit coupling is left out, which can move the gradients at and beside Tl. In our tests it moved some heavy elements' by next to nothing, and Bi's in Bi₂Se₃ by over half.", "The gradient at Ni is less sure than the known error says. In our repeats of gradients over 0.3 × 10²¹ V/m² that passed our other checks, our DFT code's and VASP's sizes differed by over a quarter at 17 of 48 sites of Ni and 12 of 44 of Ir, against 4% of all others.", "We haven't compared a gradient at Tl with measurement, so the known error doesn't cover it.", "The gradients are those of the magnetic state, whose order, uneven filling of the orbitals or slight distortion can give a site a gradient or an asymmetry that the structure's symmetry forbids. Where it makes a site's atoms differ, the largest is given. An NQR line leaves out the hyperfine field of that order, which would split it.", "The remaining notes are on the crystal's structure and ground state.", "In our tests on oxides of divalent Mn or Ni, the gap in r²SCAN with a U was mostly too narrow, by up to 1.8 eV.", "r²SCAN+U can choose the wrong magnetic order, or give one to a crystal that really has none."], "caution": "The crystal's structure or ground state is in some doubt; see the notes after the results.", "structure": {"cell": {"a": 10.182, "c": 7.149}, "sites": [["Tl", "3a", 0, 0, 0], ["Ni", "3a", 0, 0, 0.4908], ["P", "9b", 0.1016, 0.7603, 0.3477], ["O", "9b", 0.0434, 0.6891, 0.5516], ["O", "9b", 0.081, 0.8937, 0.3195], ["O", "9b", 0.1898, 0.0791, 0.6564]], "relaxed_in": "r²SCAN+U (U = 2.4 eV on Ni)", "starting_structure": "a calculated one from the Open Quantum Materials Database"}, "values": {"sites": {"Tl": {"Vzz_1e21_V_per_m2": -11.6, "asymmetry": 0.0}, "Ni": {"Vzz_1e21_V_per_m2": 0.197, "asymmetry": 0.0, "isotope": "61Ni", "quadrupole_coupling_size_MHz": 0.773, "highest_NQR_line_MHz": 0.387}, "P": {"Vzz_1e21_V_per_m2": -8.2, "asymmetry": 0.43}, "O1": {"Vzz_1e21_V_per_m2": 13.3, "asymmetry": 0.48, "Vzz_axis": "at 23° to its shortest bond (to P)", "isotope": "17O", "quadrupole_coupling_size_MHz": 8.21, "highest_NQR_line_MHz": 2.37}, "O2": {"Vzz_1e21_V_per_m2": 8.84, "asymmetry": 0.4, "Vzz_axis": "at right angles to c (towards a neighbouring P)", "isotope": "17O", "quadrupole_coupling_size_MHz": 5.47, "highest_NQR_line_MHz": 1.59}, "O3": {"Vzz_1e21_V_per_m2": 8.83, "asymmetry": 0.29, "Vzz_axis": "towards a neighbouring P", "isotope": "17O", "quadrupole_coupling_size_MHz": 5.46, "highest_NQR_line_MHz": 1.61}}}, "ground_state": {"method": "r²SCAN+U", "program": "our DFT code", "energy_above_hull_meV_per_atom": 0, "magnetic_order": "ferromagnetic", "kind_of_order_is_decided_in_this_method": false}, "notes_on_the_results": {"notes": ["By Löwdin's projections, O1's p orbital along the axis of Vzz holds 1.48 electrons, and the two across it 1.80 each on average; O2's p orbital along the axis of Vzz holds 1.57 electrons, and the two across it 1.77 each on average; O3's p orbital along the axis of Vzz holds 1.57 electrons, and the two across it 1.77 each on average. These counts move charge from anions to cations, so they compare only between sites with like neighbours, and to about 0.03 electron. In our tests such counts followed large changes of a gradient, but not always those of about 10%.", "The remaining notes are on the crystal's structure and ground state.", "The magnetic order is undecided, since the lowest states are too close to rank with confidence."]}, "run_times": {"this_property": ["Our DFT code, r²SCAN+U single point with electric field gradients (14 atoms, 6×6×6 k-mesh, spin-polarised): 38 s on 16 vCPUs (Intel Xeon).", "Our DFT code, r²SCAN+U single point (14 atoms, 6×6×6 k-mesh, spin-polarised): 38 s on 16 vCPUs (Intel Xeon).", "Together these used 20 vCPU-minutes."]}}